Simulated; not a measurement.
{"formula": "Ca4PdSn", "space_group": "C2/c", "property": "plasma frequency and Fermi velocity", "method": {"name": "r²SCAN", "program": "The DFT code and BoltzTraP2 26.3.1", "known_error": "In our tests on 28 metals, its plasma frequencies missed the measured ones by 13% in the median and were mostly too high, most of all in the magnets Fe and FeSn, at 1.7 and 2.6 times the measured."}, "notes": ["BoltzTraP2 interpolated the bands from 438 irreducible k-points. The sums over the Fermi surface are at 300 K, without spin–orbit coupling. The plasma frequency is Drude's, unscreened. All electrons are taken to have one mean free path λ, which isn't calculated. Correlations that make electrons heavier are left out.", "These are the figures of the magnetic order that is given, and can change much with that order."], "caution": "The crystal's structure or ground state is in some doubt; see the notes after the results.", "values": {"plasma_frequency_eV": 1.97, "rms_fermi_velocity_1e5_m_per_s": 2.96, "resistivity_times_mean_free_path_1e-16_ohm_m2": 40.3, "lowest_plasma_frequency_eV": 1.7, "highest_plasma_frequency_eV": 2.19, "resistivity_times_mean_free_path_along_best_axis_1e-16_ohm_m2": 34.2, "resistivity_times_mean_free_path_along_worst_axis_1e-16_ohm_m2": 50.2, "spin_polarisation_of_current_percent": 22}, "structure": {"cell": {"a": 9.366, "b": 14.22, "c": 6.217, "beta": 116.79}, "sites": [["Ca", "8f", 0.1194, 0.1736, 0.077], ["Ca", "8f", 0.2078, 0.4368, 0.3106], ["Pd", "4e", 0, 0.0021, 0.25], ["Sn", "4e", 0, 0.6337, 0.25]], "relaxed_in": "r²SCAN", "starting_structure": "a calculated one from the Alexandria database"}, "ground_state": {"method": "r²SCAN", "program": "dft", "energy_above_hull_meV_per_atom": 78, "magnetic_order": "ferromagnetic", "kind_of_order_is_decided_in_this_method": false}, "notes_on_the_results": {"notes": ["The plasma frequency is 2.19 eV at 13° from a, 1.99 at 13° from the normal to the ab plane and 1.70 along b, with a root mean square of 1.97.", "The resistivity times λ is 34.2 × 10⁻¹⁶ Ω m² at 13° from a, 39.5 at 13° from the normal to the ab plane and 50.2 along b, with a harmonic mean of 40.3.", "The mean plasma frequency is 1.54 eV for the majority spin and 1.23 eV for the minority spin, which add in squares. In these sums the two spins have 0.30 and 0.23 states per eV and atom, with root-mean-square velocities of 3.08 and 2.80 × 10⁵ m/s. With one relaxation time, the current's spin polarisation is 22%, in favour of the majority spin.", "The remaining notes are on the crystal's structure and ground state.", "The magnetic order is undecided, since a rougher run with opposed spins, which are slight within the atomic spheres, ended near or below parallel spins and wasn't followed up. DFT often gives a metal weak moments that the real one lacks, so this one's may not be real."]}, "run_times": {"this_property": ["r²SCAN single point with band energies, 5 runs (12 atoms, 288 k-points, spin-polarised): from 47 s (bands at 63 k-points) to 91 s (bands at 320 k-points) on 16 vCPUs (AMD EPYC), summing to 5.8 min.", "BoltzTraP2, band interpolation and Boltzmann transport, 3 runs (12 atoms): from 3 s (12 bands, 63 irreducible k-points) to 4 s (13 bands, 438 irreducible k-points) on 4 vCPUs (AMD EPYC), summing to 10 s.", "Together these used 93 vCPU-minutes."]}}